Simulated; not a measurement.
{"formula": "As2Te3", "space_group": "C2/m", "property": "core-level shift in X-ray photoemission", "of": {"line": "Te 3d", "reference": "NiTe₂, in space group 164"}, "method": {"name": "r²SCAN without spin–orbit coupling, with a core electron taken out of one atom in a supercell of 50 atoms, and the valence electrons relaxed (ΔSCF). Our own script subtracts the reference crystal's result", "program": "VASP 6.6.1, with our DFT code and pydefect 0.10.1 for a charged supercell's images", "known_error": "In our tests on 31 lines of mostly covalent crystals with a gap and no oxygen or halogen, it missed the measured shifts by 0.3 eV on average, usually too high, and by about 0.9 in diamond, AlN and ZnS, while in ionic oxides most shifts were about 1 eV too high."}, "notes": ["The hole leaves the supercell charged. The screening part includes a correction of +0.06 eV for its periodic images, with the electrons' permittivity of 17.4 to 39.7 that our DFT code gives in r²SCAN.", "Counted from the valence band's top, as the known error's measurements of such crystals are too, a shift tells as much of that top as of the atom's charge. Counted from the Fermi level, as most spectra are, the line would lie higher by up to that top's real distance from the conduction band. The top is r²SCAN's, whose error differs between kinds of state, so a small shift between two crystals with unlike tops may be the functional's.", "If the valence band's top is mainly of the p states of Te, spin–orbit coupling would raise it, and the shift with it, by tenths of an eV.", "The sites of Te are numbered as the structure lists them, and a value without a site is the mean over its atoms.", "A positive shift is a higher binding energy than the reference's. The initial-state part is from the level's depth in the ground state, and the screening part is positive where the hole is screened less well than in the reference. Satellites, vibrations and surfaces are left out.", "The level's depth is from the crystal's own cell, and the screening part from two runs of the supercell with the same settings, with the hole and without. There the hole's atom is a species of its own, and the others may have softer PAW files.", "The reference was calculated at its measured structure.", "The remaining notes are on the crystal's structure and ground state.", "Without spin–orbit coupling, a narrow gap in r²SCAN+rVV10 of a compound of Sb, Te, Hg or Tl can be too wide as well as too narrow.", "With spin–orbit coupling a gap in r²SCAN+rVV10 is usually too narrow, so it needn't be nearer the real one than the gap without."], "structure": {"cell": {"a": 14.624, "b": 4.022, "c": 9.994, "beta": 94.77}, "sites": [["As", "4i", 0.1179, 0, 0.4386], ["As", "4i", 0.295, 0, 0.8586], ["Te", "4i", 0.1284, 0, 0.9681], ["Te", "4i", 0.2787, 0, 0.336], ["Te", "4i", 0.465, 0, 0.712]], "relaxed_in": "r²SCAN+rVV10", "starting_structure": "a measured one from the Crystallography Open Database"}, "values": {"binding_energy_from_the_valence_band_top_eV": 572.41, "binding_energy_shift_eV": -0.21, "initial_state_part_eV": -0.51, "screening_part_eV": 0.29, "binding_energy_from_the_valence_band_top_by_site_eV": {"Te1": 572.3, "Te2": 572.39, "Te3": 572.53}, "binding_energy_shift_by_site_eV": {"Te1": -0.32, "Te2": -0.23, "Te3": -0.09}, "initial_state_part_by_site_eV": {"Te1": -0.57, "Te2": -0.56, "Te3": -0.39}, "screening_part_by_site_eV": {"Te1": 0.26, "Te2": 0.33, "Te3": 0.3}, "counted_from": "the valence band's top", "reference_counted_from": "the Fermi level"}, "ground_state": {"method": "r²SCAN+rVV10", "program": "our DFT code", "energy_above_hull_meV_per_atom": 0, "magnetic_order": "none"}, "run_times": {"this_property": ["Our DFT code, r²SCAN DFPT permittivity and Born charges with their ground state (10 atoms, 120 k-points, 450-point k-mesh for the density and further k-points of its own for the field's response): 2.4 min on 16 vCPUs (AMD EPYC).", "pydefect, image-charge correction: 2 s on 4 vCPUs (Intel Xeon).", "Its runs, timed or not, include those on its reference."]}}